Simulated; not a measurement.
{"formula": "MgMoO4", "space_group": "P2/c", "property": "dielectric response", "method": {"name": "r²SCAN perturbation theory, at 0 K", "program": "dft", "known_error": "In our tests against measurements, in r²SCAN, electronic permittivities under 5, in transition metals' compounds, were typically 10% off (4 crystals), and static ones under 20 were 4% off (85, mostly measured at room temperature)."}, "notes": ["The indices and the reflectance, at normal incidence, hold well below the gap and above the vibrations, and the polarisability is by Clausius and Mossotti's relation. A single permittivity is a mean over directions, and the single index and the reflectance follow from the mean electronic permittivity. The principal indices are listed lowest first, and the birefringence is their spread.", "Tensors have x along a and y in the plane of a and b, and a Born tensor is that of the atom at its site's listed position, with a row for each direction of the field. An element's sites are numbered in the structure's order.", "The listed frequencies are harmonic, at Γ and transverse, with each degenerate set given once. Stability away from Γ wasn't calculated.", "The remaining notes are on the crystal's structure and ground state.", "The gap in r²SCAN is typically 20 to 30% too narrow, by our tests."], "caution": "The crystal's structure or ground state is in some doubt; see the notes after the results.", "values": {"static_permittivity": 14.5, "electronic_permittivity": 4.49, "ionic_permittivity": 9.98, "refractive_index": 2.12, "principal_refractive_indices": [2.008, 2.069, 2.269], "birefringence": 0.26, "reflectance_below_the_gap": 0.129, "electronic_polarisability_Å3_per_formula_unit": 8.38, "static_permittivity_tensor": [[12.3, 0, 0], [0, 11.3, 0], [0, 0, 19.8]], "electronic_permittivity_tensor": [[4.03, 0, 0.01], [0, 4.28, 0], [0.01, 0, 5.15]], "born_charges_e": [{"site": "Mg", "mean": 2.7, "tensor": [[3.22, 0, 0.07], [0, 2.48, 0], [0, 0, 2.4]]}, {"site": "Mo", "mean": 5.59, "tensor": [[4.26, 0, 0.07], [0, 5.29, 0], [0.05, 0, 7.23]]}, {"site": "O1", "mean": -1.99, "tensor": [[-2.16, -1.0, -0.69], [-1.27, -2.18, -0.75], [-0.86, -0.5, -1.65]]}, {"site": "O2", "mean": -2.15, "tensor": [[-1.58, -0.18, 0.61], [-0.1, -1.7, -0.77], [0.83, -0.97, -3.17]]}], "infrared_active_frequencies_cm-1": [184, 244, 263, 281, 307, 322, 356, 363, 431, 453, 497, 582, 672, 786, 844], "permittivity_that_each_adds": [0.87, 2.91, 0.67, 0.72, 0.44, 0.28, 0.56, 0.93, 0.16, 0.13, 0.19, 1.22, 0.39, 0.41, 0.09], "other_optical_frequencies_cm-1": [110, 184, 194, 238, 272, 277, 288, 315, 352, 379, 397, 413, 505, 533, 665, 712, 806, 903], "highest_polar_longitudinal_frequency_cm-1": 923}, "measured": ["Measured on MgMoO4 (C2/m): refractive index 1.83 (powder, at 589 nm, middle principal value, grain immersion in white light).", "Measured on MgMoO4 (C2/m): refractive index 1.82 (powder, at 589 nm, least principal value, grain immersion in white light).", "Measured on MgMoO4 (C2/m): static permittivity 7.07 (ceramic, microwave frequency).", "Measured on MgMoO4 (C2/m): static permittivity 7 (polycrystal, microwave measurement)."], "structure": {"cell": {"a": 4.69, "b": 5.701, "c": 4.884, "beta": 89.97}, "sites": [["Mg", "2e", 0, 0.1768, 0.25], ["Mo", "2f", 0.5, 0.6895, 0.25], ["O", "4g", 0.2438, 0.1217, 0.5975], ["O", "4g", 0.2836, 0.3932, 0.0592]], "relaxed_in": "r²SCAN", "starting_structure": "a calculated one from the Materials Cloud three-dimensional crystals database, as copied in the data set Massive Atomic Diversity"}, "ground_state": {"method": "r²SCAN", "program": "dft", "energy_above_hull_meV_per_atom": 6, "magnetic_order": "none"}, "notes_on_the_results": {"notes": ["Of the 9.98 that the ions add to the mean permittivity, 2.91 comes from the vibration at 244 cm⁻¹ (kinetic energy 78% O and 20% Mo), 1.22 from that at 582 cm⁻¹ (82% O and 18% Mo) and 0.93 from that at 363 cm⁻¹ (63% Mg and 31% O). The lowest vibration that adds 0.1 or more is at 184 cm⁻¹ (75% O and 22% Mg), and adds 0.87. The polar vibrations' mean frequency, weighted by what each adds and taken over inverse squares, is 288 cm⁻¹.", "The lowest optical vibration's kinetic energy is 78% Mo and 16% O, and the highest one's 92% O.", "The structure's symmetry forbids piezoelectricity.", "The remaining notes are on the crystal's structure and ground state.", "The crystal lies 6 meV per atom above another structure of this formula, a measured one (COD 2300504) in space group C2/m."]}, "run_times": {"this_property": ["r²SCAN DFPT Γ-point phonons, permittivity and Born charges with their ground state (12 atoms, 108 k-points): 3.6 min on 16 vCPUs (AMD EPYC)."]}}